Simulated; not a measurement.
{"formula": "RbC4O2N2H3S", "space_group": "C2/m", "property": "phonon spectrum", "method": {"name": "harmonic phonons by finite displacements in r²SCAN", "program": "The DFT code for the forces and phonopy 4.13 for the interpolation, with our own scripts for the force constants and sums", "known_error": "In our tests of r²SCAN on insulators without moments, the highest optical frequency at Γ, without any longitudinal shift, was typically 1.3% from the measured one (91 crystals) and the entropy at 298 K 1.2% (62), with nine in ten within about 6 and 4%, but one soft polar mode was 30% too low."}, "notes": ["The force constants are from frozen waves at 6 distinct wavevectors, on a superlattice that is at least 14 Å across.", "The LO–TO splitting is from Born charges and ε∞ found by perturbation theory with r²SCAN.", "The optical frequencies at Γ are without the shift of the longitudinal modes.", "The sums over the modes are given whether or not the crystal survives to each temperature, and leave out anharmonicity and thermal expansion.", "An instability between the calculated wavevectors could be missed, as could a weak one to a uniform strain.", "The Debye temperature is that of a Debye spectrum with the same mean frequency, and can lie far from the usual one, which rests on the sound waves.", "Wavevectors q are in the reciprocal axes of the conventional cell. After ≡ comes the shortest equivalent one.", "The remaining notes are on the crystal's structure and ground state.", "The gap in r²SCAN is typically 20 to 30% too narrow, by our tests."], "caution": "Some of these results are doubtful; see the notes after them.", "values": {"has_imaginary_modes": null, "highest_frequency_cm-1": 3222, "optical_frequencies_at_gamma_cm-1": [41, 60, 63, 66, 77, 90, 96, 96, 106, 106, 115, 117, 122, 126, 164, 165, 171, 217, 220, 229, 240, 290, 291, 408, 412, 469, 493, 518, 534, 609, 609, 618, 631, 640, 647, 729, 730, 732, 733, 802, 806, 904, 942, 945, 950, 952, 953, 1006, 1015, 1015, 1015, 1212, 1220, 1253, 1254, 1328, 1329, 1376, 1402, 1455, 1456, 1502, 1503, 1575, 1578, 1640, 1650, 1654, 1677, 3064, 3074, 3079, 3122, 3221, 3221], "highest_longitudinal_frequency_at_gamma_cm-1": 3222, "frequencies_at_zone_boundary_cm-1": {"q = (1, 0, 1/2) ≡ (0, 1, 1/2)": [18, 45, 47, 47, 54, 56, 62, 69, 77, 87, 97, 101, 114, 114, 118, 127, 133, 169, 175, 178, 221, 224, 231, 231, 290, 292, 407, 410, 464, 489, 519, 534, 610, 611, 618, 631, 635, 640, 730, 732, 733, 734, 803, 808, 920, 922, 927, 948, 951, 977, 1006, 1016, 1016, 1020, 1214, 1228, 1253, 1255, 1331, 1333, 1381, 1397, 1450, 1462, 1497, 1510, 1580, 1582, 1657, 1658, 1664, 1681, 3066, 3076, 3079, 3140, 3221, 3222], "q = (1, 0, 0) ≡ (0, 1, 0)": [23, 40, 41, 43, 54, 64, 68, 73, 83, 94, 98, 103, 107, 114, 116, 117, 135, 164, 171, 174, 221, 224, 227, 231, 288, 294, 407, 414, 469, 496, 520, 534, 610, 610, 617, 630, 640, 647, 729, 730, 731, 733, 802, 807, 920, 922, 927, 949, 951, 978, 1005, 1014, 1015, 1025, 1213, 1218, 1252, 1256, 1329, 1337, 1379, 1397, 1457, 1460, 1497, 1511, 1572, 1577, 1641, 1665, 1675, 1696, 3068, 3074, 3078, 3162, 3221, 3221], "q = (0, 0, 1/2)": [24, 35, 39, 44, 44, 49, 65, 85, 87, 90, 100, 103, 107, 116, 124, 129, 137, 172, 173, 175, 219, 220, 231, 238, 288, 292, 408, 409, 463, 495, 518, 534, 610, 610, 620, 631, 635, 640, 730, 733, 734, 734, 803, 809, 905, 941, 945, 950, 952, 952, 1006, 1016, 1016, 1016, 1223, 1233, 1253, 1255, 1328, 1328, 1375, 1418, 1453, 1455, 1503, 1503, 1578, 1589, 1640, 1655, 1664, 1673, 3064, 3074, 3079, 3123, 3221, 3222], "q = (1/2, 1/2, 1/2)": [39, 43, 49, 54, 62, 66, 68, 77, 85, 92, 100, 102, 104, 104, 115, 120, 154, 156, 174, 175, 222, 225, 230, 233, 292, 294, 407, 408, 473, 475, 530, 531, 612, 613, 624, 624, 634, 641, 729, 730, 734, 736, 803, 810, 911, 923, 947, 948, 956, 962, 1010, 1010, 1016, 1016, 1220, 1226, 1254, 1255, 1330, 1331, 1385, 1397, 1453, 1460, 1502, 1504, 1576, 1586, 1653, 1654, 1666, 1675, 3070, 3071, 3104, 3109, 3221, 3222], "q = (1/2, 1/2, 0)": [39, 44, 47, 49, 61, 64, 75, 80, 87, 88, 96, 102, 103, 110, 114, 119, 152, 153, 162, 171, 221, 221, 231, 233, 292, 294, 409, 410, 478, 478, 532, 533, 611, 612, 623, 623, 643, 644, 727, 730, 732, 734, 807, 807, 912, 923, 948, 949, 956, 964, 1010, 1010, 1015, 1016, 1215, 1217, 1253, 1255, 1332, 1333, 1381, 1394, 1456, 1462, 1501, 1504, 1573, 1579, 1655, 1657, 1669, 1678, 3071, 3071, 3111, 3116, 3221, 3221]}, "dispersion_cm-1": {"(ζ, 0, 0)": {"ζ = 0": [0, 0, 0, 41, 60, 63, 77, 79, 90, 96, 98, 106, 107, 115, 117, 122, 126, 164, 171, 172, 219, 220, 229, 240, 290, 291, 408, 412, 469, 494, 518, 534, 609, 609, 618, 631, 641, 647, 729, 730, 732, 733, 806, 812, 904, 942, 947, 952, 953, 961, 1005, 1015, 1015, 1015, 1214, 1220, 1253, 1254, 1328, 1329, 1376, 1403, 1455, 1456, 1502, 1503, 1575, 1579, 1639, 1650, 1654, 1677, 3064, 3074, 3079, 3123, 3221, 3221], "ζ = 1/2*": [7, 35, 51, 51, 58, 58, 72, 74, 83, 90, 99, 103, 112, 114, 116, 119, 130, 161, 171, 175, 221, 221, 228, 236, 288, 292, 407, 413, 470, 495, 519, 535, 608, 609, 616, 631, 643, 644, 727, 729, 732, 734, 806, 810, 909, 932, 941, 947, 953, 971, 1005, 1015, 1016, 1019, 1213, 1220, 1252, 1256, 1329, 1333, 1376, 1400, 1453, 1461, 1499, 1507, 1571, 1580, 1642, 1658, 1671, 1674, 3067, 3075, 3079, 3138, 3221, 3221], "ζ = 1": [23, 40, 41, 43, 54, 64, 68, 73, 83, 94, 98, 103, 107, 114, 116, 117, 135, 164, 171, 174, 221, 224, 227, 231, 288, 294, 407, 414, 469, 496, 520, 534, 610, 610, 617, 630, 640, 647, 729, 730, 731, 733, 802, 807, 920, 922, 927, 949, 951, 978, 1005, 1014, 1015, 1025, 1213, 1218, 1252, 1256, 1329, 1337, 1379, 1397, 1457, 1460, 1497, 1511, 1572, 1577, 1641, 1665, 1675, 1696, 3068, 3074, 3078, 3162, 3221, 3221]}, "(0, ζ, 0)": {"ζ = 0": [0, 0, 0, 41, 60, 66, 76, 77, 90, 96, 97, 105, 106, 117, 118, 122, 126, 164, 165, 171, 217, 220, 229, 241, 291, 299, 408, 412, 469, 493, 518, 558, 609, 609, 618, 631, 640, 647, 729, 730, 732, 733, 802, 806, 904, 942, 945, 950, 952, 953, 1007, 1015, 1015, 1015, 1212, 1220, 1253, 1254, 1328, 1343, 1376, 1402, 1455, 1462, 1502, 1503, 1575, 1578, 1650, 1654, 1677, 1720, 3064, 3079, 3122, 3151, 3221, 3221], "ζ = 1/2*": [12, 38, 42, 54, 56, 65, 74, 84, 89, 92, 100, 102, 103, 107, 116, 117, 148, 152, 165, 168, 220, 221, 228, 236, 291, 298, 409, 411, 477, 478, 530, 541, 612, 614, 622, 623, 640, 647, 728, 730, 732, 733, 802, 806, 910, 927, 939, 950, 950, 969, 1008, 1011, 1015, 1019, 1214, 1216, 1254, 1255, 1328, 1339, 1386, 1390, 1458, 1461, 1499, 1506, 1575, 1577, 1646, 1660, 1673, 1711, 3069, 3073, 3101, 3156, 3221, 3221], "ζ = 1": [23, 40, 41, 43, 54, 64, 68, 73, 83, 94, 98, 103, 107, 114, 116, 117, 135, 164, 171, 174, 221, 224, 227, 231, 288, 294, 407, 414, 469, 496, 520, 534, 610, 610, 617, 630, 640, 647, 729, 730, 731, 733, 802, 807, 920, 922, 927, 949, 951, 978, 1005, 1014, 1015, 1025, 1213, 1218, 1252, 1256, 1329, 1337, 1379, 1397, 1457, 1460, 1497, 1511, 1572, 1577, 1641, 1665, 1675, 1696, 3068, 3074, 3078, 3162, 3221, 3221]}, "(0, 0, ζ)": {"ζ = 0": [0, 0, 0, 41, 60, 63, 67, 77, 90, 96, 102, 106, 115, 117, 117, 122, 126, 164, 165, 171, 219, 220, 229, 240, 290, 291, 408, 412, 469, 500, 518, 534, 609, 609, 618, 631, 641, 647, 729, 730, 732, 733, 806, 807, 904, 942, 945, 950, 952, 953, 1005, 1015, 1015, 1017, 1220, 1233, 1253, 1254, 1328, 1329, 1376, 1418, 1455, 1456, 1502, 1503, 1575, 1588, 1639, 1654, 1664, 1677, 3064, 3074, 3079, 3126, 3221, 3222], "ζ = 1/4*": [15, 21, 40, 42, 52, 58, 62, 74, 90, 93, 99, 107, 113, 116, 125, 126, 128, 168, 170, 171, 219, 220, 230, 239, 289, 291, 408, 410, 466, 497, 518, 534, 609, 609, 619, 631, 638, 643, 730, 731, 733, 734, 804, 808, 905, 942, 945, 950, 952, 953, 1006, 1015, 1016, 1017, 1222, 1233, 1253, 1255, 1328, 1328, 1375, 1418, 1454, 1456, 1502, 1503, 1577, 1589, 1640, 1655, 1663, 1675, 3064, 3074, 3079, 3124, 3221, 3222], "ζ = 1/2": [24, 35, 39, 44, 44, 49, 65, 85, 87, 90, 100, 103, 107, 116, 124, 129, 137, 172, 173, 175, 219, 220, 231, 238, 288, 292, 408, 409, 463, 495, 518, 534, 610, 610, 620, 631, 635, 640, 730, 733, 734, 734, 803, 809, 905, 941, 945, 950, 952, 952, 1006, 1016, 1016, 1016, 1223, 1233, 1253, 1255, 1328, 1328, 1375, 1418, 1453, 1455, 1503, 1503, 1578, 1589, 1640, 1655, 1664, 1673, 3064, 3074, 3079, 3123, 3221, 3222]}}, "density_of_states": {"bin_width_cm-1": 200, "percent_of_modes": [26, 8, 8, 13, 10, 5, 10, 8, 5, 0, 0, 0, 0, 0, 0, 5, 3]}, "mean_frequency_cm-1": 887, "mean_frequency_by_element_cm-1": {"Rb": 65, "C": 909, "O": 480, "N": 758, "H": 1703, "S": 238}, "debye_temperature_of_the_mean_frequency_K": 1701, "widest_gap_cm-1": 1344, "branch_groups": [{"branches": 20, "range_cm-1": [0, 178], "kinetic_energy_percent": {"Rb": 30, "O": 21, "S": 18, "C": 16, "N": 13}}, {"branches": 4, "range_cm-1": [217, 241], "kinetic_energy_percent": {"N": 38, "C": 30, "O": 25}}, {"branches": 2, "range_cm-1": [288, 299], "kinetic_energy_percent": {"O": 35, "S": 35, "N": 16, "C": 12}}, {"branches": 2, "range_cm-1": [406, 414], "kinetic_energy_percent": {"O": 63, "S": 32}}, {"branches": 2, "range_cm-1": [463, 501], "kinetic_energy_percent": {"C": 38, "S": 26, "O": 17, "N": 14}}, {"branches": 2, "range_cm-1": [518, 558], "kinetic_energy_percent": {"N": 36, "C": 30, "O": 27}}, {"branches": 6, "range_cm-1": [607, 647], "kinetic_energy_percent": {"C": 49, "O": 31, "N": 10}}, {"branches": 4, "range_cm-1": [727, 736], "kinetic_energy_percent": {"C": 62, "H": 22, "N": 10}}, {"branches": 2, "range_cm-1": [802, 815], "kinetic_energy_percent": {"C": 57, "H": 38}}, {"branches": 6, "range_cm-1": [904, 978], "kinetic_energy_percent": {"H": 64, "C": 16, "N": 16}}, {"branches": 4, "range_cm-1": [1005, 1025], "kinetic_energy_percent": {"N": 52, "C": 21, "H": 20}}, {"branches": 2, "range_cm-1": [1212, 1234], "kinetic_energy_percent": {"C": 46, "H": 33, "N": 19}}, {"branches": 2, "range_cm-1": [1251, 1257], "kinetic_energy_percent": {"C": 43, "H": 42, "N": 14}}, {"branches": 2, "range_cm-1": [1328, 1343], "kinetic_energy_percent": {"C": 54, "O": 25, "H": 17}}, {"branches": 2, "range_cm-1": [1374, 1419], "kinetic_energy_percent": {"C": 83}}, {"branches": 2, "range_cm-1": [1450, 1463], "kinetic_energy_percent": {"C": 42, "H": 24, "N": 22, "O": 12}}, {"branches": 2, "range_cm-1": [1497, 1511], "kinetic_energy_percent": {"H": 49, "C": 43}}, {"branches": 2, "range_cm-1": [1571, 1591], "kinetic_energy_percent": {"C": 44, "H": 26, "N": 17, "O": 13}}, {"branches": 4, "range_cm-1": [1639, 1720], "kinetic_energy_percent": {"C": 55, "H": 29}}, {"branches": 4, "range_cm-1": [3064, 3162], "kinetic_energy_percent": {"H": 92}}, {"branches": 2, "range_cm-1": [3221, 3222], "kinetic_energy_percent": {"H": 92}}], "zero_point_energy_meV_per_atom": 164.9, "vibrational_free_energy_meV_per_atom": {"50 K": 164, "100 K": 162, "200 K": 153, "298 K": 139, "600 K": 74, "1000 K": -54}, "vibrational_entropy_J_per_K_mol_atoms": {"50 K": 2.5, "100 K": 6.0, "200 K": 11.3, "298 K": 15.5, "600 K": 25.7, "1000 K": 35.5}, "isochoric_heat_capacity_J_per_K_mol_atoms": {"50 K": 3.7, "100 K": 6.3, "200 K": 9.3, "298 K": 11.8, "600 K": 17.5, "1000 K": 20.9}, "isochoric_specific_heat_at_298_K_J_per_g_K": 0.673, "mean_on_site_force_constant_N_per_m": {"Rb": 25, "C": 798, "O": 397, "N": 794, "H": 231, "S": 201}, "rms_displacement_along_one_axis_at_298_K_Å": null, "rms_displacement_along_one_axis_at_0_K_Å": null, "rms_displacement_by_axis_at_298_K_Å": null}, "structure": {"cell": {"a": 7.691, "b": 11.765, "c": 7.581, "beta": 100.38}, "sites": [["Rb", "4g", 0, 0.2501, 0], ["C", "4i", 0.1763, 0, 0.7187], ["C", "4i", 0.2737, 0, 0.3825], ["C", "8j", 0.2075, 0.1032, 0.6396], ["O", "8j", 0.197, 0.2003, 0.7077], ["N", "8j", 0.2447, 0.4025, 0.5295], ["H", "4i", 0.1381, 0, 0.8487], ["H", "8j", 0.2258, 0.3268, 0.5931], ["S", "4i", 0.3151, 0, 0.1709]], "relaxed_in": "r²SCAN", "starting_structure": "a measured one from the Crystallography Open Database"}, "ground_state": {"method": "r²SCAN", "program": "dft", "energy_above_hull_meV_per_atom": 78, "magnetic_order": "none"}, "notes_on_the_results": {"notes": ["No mode is imaginary at the wavevectors that were calculated. Between them the interpolation dips to 9i cm⁻¹ in a few modes, which is probably its own error. Calculated directly at q = (1/3, 0, 0), where it gave 8i, the lowest mode is 14 cm⁻¹.", "The zone's boundary is listed only where a wave doubles the cell. The softest mode there has 53% of its kinetic energy on Rb, 14% on C, 12% on O and 10% on S, and moves the atoms mostly along b. Rb moves furthest.", "The displacements are unsettled and may be far off, and the sums at 50 to 200 K are less sure than the rest, since they rest on the longest waves, which the interpolation makes too soft.", "A mode at Γ or on the zone's boundary is too soft, beside the calculation's noise, to be sure of its frequency or that it's real.", "The dispersion's lines are in the reciprocal axes of the conventional cell, and run from Γ up to the wave that doubles the primitive cell. A point with * is interpolated, which is least sure for the lowest branches, and can make a real mode imaginary. At ζ = 0 the longitudinal modes have their shift for that direction. Here the interpolation may well make the lowest modes too soft."]}, "run_times": {"this_property": ["r²SCAN single point, 212 runs: from 9 s (26 atoms, 4×4×4 k-mesh) to 80 s (156 atoms, 12 k-points) on 16 vCPUs, summing to 82 min.", "r²SCAN DFPT permittivity and Born charges with their ground state (26 atoms, 30 k-points, further k-points of its own for the field's response): 15 s on 16 vCPUs (AMD EPYC).", "phonopy, phonon spectrum and thermal properties from given force constants (26 atoms): 10 s on 4 vCPUs (AMD EPYC).", "phonopy, phonon density of states from given force constants (26 atoms): 4 s on 4 vCPUs (AMD EPYC).", "phonopy, phonon dispersion from given force constants (26 atoms): 2 s on 4 vCPUs (AMD EPYC).", "Together these used 22 vCPU-hours."]}}